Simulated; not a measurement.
{"material": "GaN with Zn on 4.17% of the cation sites and Ge on 4.17% of the cation sites, stress-free", "wanted": "its permittivity, stiffness and piezoelectric constants", "series": ["GaN with 2 Zn on cation sites and 2 X on cation sites, in a cell of 48 formula units, stress-free: the element X changes", "GaN with 2 X on cation sites and 2 Ge on cation sites, in a cell of 48 formula units, stress-free: the element X changes", "GaN with n Zn on cation sites and n Ge on cation sites, in a cell of 48 formula units, stress-free: the number n changes"], "method": "Plane-wave PAW DFT in our DFT code, at 0 K, in a neutral periodic cell of 48 formula units, Ga44Zn2Ge2N48, with a smooth cutoff centred at 570 eV (510 in HSE06). Structures were searched with the learned potential PET-MAD, and relaxed on the forces of r²SCAN+rVV10. The cations are in one fixed quasi-random arrangement. The cell's a and c are relaxed, and it keeps its hexagonal shape. Values in r²SCAN, PBEsol, LDA and HSE06 are each relaxed again in that functional, on its own lattice. Gaps are between the last filled and the first empty level on four k-points that include Γ, after a search for lower electronic states. Optical permittivities and Born charges are by perturbation theory, on k-points that our DFT code refines. The ions' harmonic response, the stiffness and the Berry phases are by finite differences on a shifted 2×2×2 k-mesh, and in HSE06 on those four points.", "definitions": "Permittivities are relative and at fixed strain, stiffnesses are at fixed field, and piezoelectric constants are the proper ones. All are those of one domain, with no part from moving walls, hopping defects or a change of phase. Axis 3 is c, from a cation to the anion that it bonds along c, and the tensors are averaged about it. d33f = e33/C33 and e31f = e31 − e33·C13/C33 are a clamped film's, kt² = e33²/(e33² + ε₀·ε33·C33), and the sound speed is the longitudinal one at open circuit. The effective polar frequency is that at which one vibration with all the Born charges' strength would give the ions' part of the permittivity. The shifts are means along axis 3, for a field or a strain along it, and linearity is tested only there. Coordinations are Hoppe's effective ones.", "known_errors": ["Mean errors of r²SCAN+rVV10 against measurements at room temperature, with marks that were set beforehand: undoped wurtzites' stiffness, 5% on 15 values (mark 10%); undoped wurtzites' piezoelectric constants, 17% on 6 values (mark 20%); undoped wurtzites' static permittivity, 8% on 5 values (mark 15%); d33 in wurtzite alloys other than AlScN, 57% on 4 values (mark 30%), which misses; their gain in d33, 37% on 6 changes with doping (mark 50%); wurtzites' optical permittivity, 12% on 11 values (mark 10%) and 37% on 5 changes with doping (mark 50%), which misses.", "For GaN alone, the sizes were off by these amounts: static permittivity +0 to +1% (2 values); stiffness −2 to +5% (5 values); optical permittivity +1% (1 value).", "Most alloys' measured values are films' or resonators', and laboratories differ by up to about half, so that error may not all be the method's. Strained films, GaN's piezoelectric constants and hosts other than AlN, GaN and ZnO weren't checked against measurements.", "Against denser k-meshes, in three alloys, the semilocal permittivities, stiffnesses and e33 moved by 0.2% at most, and the shears' e by under 2%.", "In 8 polar cells VASP, along our DFT code's patterns of shifts, differed on average by 12.6% in the ions' part of ε33, 1.2% in e33 and 0.3% in C33.", "In 12 nitride alloys, the standard deviation between two or three quasi-random arrangements was 0 to 8% in e33, 1 to 12% in d33f and 0 to 5% in ε33."], "phases": {"wurtzite": {"static_permittivity_33": {"r²SCAN+rVV10": 10.65, "r²SCAN": 10.75, "PBEsol": 11.33, "LDA": 10.83, "HSE06": 10.38}, "static_permittivity_11": {"r²SCAN+rVV10": 9.66, "r²SCAN": 9.72, "PBEsol": 10.25, "LDA": 9.84, "HSE06": 9.36}, "optical_permittivity_33": {"r²SCAN+rVV10": 5.59, "r²SCAN": 5.59, "PBEsol": 6.1, "LDA": 5.89, "HSE06": 5.25}, "optical_permittivity_11": {"r²SCAN+rVV10": 5.43, "r²SCAN": 5.42, "PBEsol": 5.91, "LDA": 5.7, "HSE06": 5.11}, "e33_C_per_m2": {"r²SCAN+rVV10": 0.78, "r²SCAN": 0.72, "PBEsol": 0.74, "LDA": 0.8, "HSE06": 0.76}, "e31_C_per_m2": {"r²SCAN+rVV10": -0.44, "r²SCAN": -0.41, "PBEsol": -0.43, "LDA": -0.46, "HSE06": -0.41}, "e15_C_per_m2": {"r²SCAN+rVV10": -0.31, "r²SCAN": -0.28, "PBEsol": -0.29, "LDA": -0.32, "HSE06": -0.29}, "d33_pm_per_V": {"r²SCAN+rVV10": 2.7, "r²SCAN": 2.4, "PBEsol": 2.7, "LDA": 2.7, "HSE06": 2.6}, "d31_pm_per_V": {"r²SCAN+rVV10": -1.4, "r²SCAN": -1.3, "PBEsol": -1.4, "LDA": -1.5, "HSE06": -1.3}, "d15_pm_per_V": {"r²SCAN+rVV10": -3.2, "r²SCAN": -2.9, "PBEsol": -3.2, "LDA": -3.4, "HSE06": -2.9}, "d33f_pm_per_V": {"r²SCAN+rVV10": 1.96, "r²SCAN": 1.82, "PBEsol": 1.96, "LDA": 1.99, "HSE06": 1.92}, "e31f_C_per_m2": {"r²SCAN+rVV10": -0.63, "r²SCAN": -0.58, "PBEsol": -0.61, "LDA": -0.66, "HSE06": -0.6}, "thickness_coupling_kt2_percent": {"r²SCAN+rVV10": 1.6, "r²SCAN": 1.4, "PBEsol": 1.4, "LDA": 1.6, "HSE06": 1.6}, "C33_GPa": {"r²SCAN+rVV10": 399, "r²SCAN": 394, "PBEsol": 377, "LDA": 405, "HSE06": 396}, "C11_GPa": {"r²SCAN+rVV10": 360, "r²SCAN": 357, "PBEsol": 340, "LDA": 362, "HSE06": 363}, "C12_GPa": {"r²SCAN+rVV10": 136, "r²SCAN": 131, "PBEsol": 127, "LDA": 137, "HSE06": 132}, "C13_GPa": {"r²SCAN+rVV10": 98, "r²SCAN": 94, "PBEsol": 93, "LDA": 100, "HSE06": 96}, "C44_GPa": {"r²SCAN+rVV10": 95, "r²SCAN": 96, "PBEsol": 90, "LDA": 95, "HSE06": 99}, "sound_speed_along_c_km_per_s": {"r²SCAN+rVV10": 8.13, "r²SCAN": 8.1, "PBEsol": 7.92, "LDA": 8.1, "HSE06": 8.12}, "gap_eV": {"r²SCAN+rVV10": 2.11, "r²SCAN": 2.1, "PBEsol": 1.64, "LDA": 1.87, "HSE06": 3.01}, "lattice_constants_A": {"r²SCAN+rVV10": [3.177, 5.177], "r²SCAN": [3.184, 5.187], "PBEsol": [3.183, 5.188], "LDA": [3.153, 5.143], "HSE06": [3.186, 5.18]}, "what_explains_them_in_r²SCAN+rVV10": {"c_over_a": 1.629, "mean_u": 0.3766, "least_and_most_buckling_of_a_column_A": [0.59, 0.68], "volume_per_cation_site_A3": 22.63, "density_g_per_cm3": 6.14, "by_element": {"Ga": {"coordination": 4.0, "bond_A": 1.943, "bader_charge_e": 1.67, "born_charge_11_33_e": [2.64, 2.77], "shift_against_N_pm_per_MV_per_cm": 0.23, "shift_against_N_pm_per_percent_of_strain": 0.85}, "Zn": {"coordination": 4.0, "bond_A": 2.016, "bader_charge_e": 1.12, "born_charge_11_33_e": [1.87, 2.01], "shift_against_N_pm_per_MV_per_cm": 0.23, "shift_against_N_pm_per_percent_of_strain": 0.98}, "Ge": {"coordination": 4.0, "bond_A": 1.878, "bader_charge_e": 2.07, "born_charge_11_33_e": [3.07, 3.22], "shift_against_N_pm_per_MV_per_cm": 0.19, "shift_against_N_pm_per_percent_of_strain": 0.7}, "N": {"coordination": 4.0, "bond_A": 1.942, "bader_charge_e": -1.66, "born_charge_11_33_e": [-2.63, -2.76]}}, "effective_polar_frequency_11_33_per_cm": [552, 530], "ions'_part_of_the_permittivity_33": {"linear": 5.06, "between fields of ±1 MV/cm": 5.06}, "with_the_ions_clamped": {"e33_C_per_m2": -0.87, "C33_GPa": 464}, "ions'_part_of_e33_C_per_m2": {"linear": 1.65, "between strains of ±0.5%": 1.65}}}}, "changes": {"from": "GaN, stress-free", "the wurtzite phase's static permittivity along c": {"r²SCAN+rVV10": 0.11, "r²SCAN": 0.12, "PBEsol": 0.14, "LDA": 0.13, "HSE06": 0.1, "methods_agree_on_the_sign": "yes"}, "the wurtzite phase's e33, in C/m²": {"r²SCAN+rVV10": -0.01, "r²SCAN": -0.01, "PBEsol": -0.01, "LDA": -0.01, "HSE06": -0.01, "methods_agree_on_the_sign": "too close to tell"}, "the wurtzite phase's d33 with its plane clamped, in pm/V": {"r²SCAN+rVV10": 0.0, "r²SCAN": 0.0, "PBEsol": 0.0, "LDA": 0.01, "HSE06": 0.0, "methods_agree_on_the_sign": "too close to tell"}, "the wurtzite phase's thickness coupling kt², in %": {"r²SCAN+rVV10": 0.0, "r²SCAN": 0.0, "PBEsol": -0.1, "LDA": -0.1, "HSE06": 0.0, "methods_agree_on_the_sign": "too close to tell"}, "the wurtzite phase's C33, in GPa": {"r²SCAN+rVV10": -5, "r²SCAN": -5, "PBEsol": -5, "LDA": -4, "HSE06": -5, "methods_agree_on_the_sign": "yes"}}, "r²SCAN+rVV10_structure_of_the_wurtzite_phase": {"cell_A": [[9.532, 0.0, 0.0], [0.0, 11.006, 0.0], [0.0, 0.0, 10.354]], "fractional_positions": {"Ga": "0.0001 0.0002 0.9998; 0.1672 0.2500 0.9990; 0.9998 0.1667 0.2499; 0.1669 0.4157 0.2488; 0.0023 0.9997 0.5000; 0.1690 0.2477 0.5007; 0.0002 0.1669 0.7497; 0.1668 0.4158 0.7488; 0.0003 0.4995 0.9989; 0.1667 0.7502 0.9990; 0.0015 0.6655 0.2511; 0.1668 0.9172 0.2517; 0.9984 0.5003 0.5024; 0.1644 0.7519 0.5013; 0.9997 0.6665 0.7498; 0.1674 0.9178 0.7504; 0.3333 0.0001 0.9989; 0.5002 0.2510 0.9995; 0.3337 0.1664 0.2509; 0.4976 0.4163 0.2491; 0.4976 0.2472 0.5023; 0.3350 0.1652 0.7499; 0.3345 0.4992 0.9989; 0.5006 0.7494 0.9972; 0.3318 0.6653 0.2494; 0.5005 0.9186 0.2519; 0.5002 0.7524 0.5005; 0.3331 0.6674 0.7484; 0.4988 0.9176 0.7497; 0.6666 0.0003 0.9994; 0.8328 0.2496 0.9990; 0.6665 0.1670 0.2505; 0.8352 0.4159 0.2505; 0.6647 0.9998 0.5007; 0.8331 0.2486 0.5011; 0.6648 0.1667 0.7491; 0.8317 0.4169 0.7497; 0.6657 0.4998 0.9976; 0.8329 0.7502 0.9978; 0.8326 0.9192 0.2517; 0.6681 0.4993 0.5022; 0.8350 0.7524 0.5001; 0.6674 0.6660 0.7488; 0.8337 0.9175 0.7495", "Zn": "0.3330 0.0004 0.5020; 0.5017 0.4155 0.7508", "Ge": "0.3325 0.5003 0.5014; 0.6668 0.6668 0.2504", "N": "0.9991 0.9995 0.1879; 0.1661 0.2501 0.1876; 0.0006 0.1677 0.4380; 0.1707 0.4204 0.4396; 0.0001 0.0005 0.6885; 0.1670 0.2499 0.6884; 0.0000 0.1669 0.9383; 0.1673 0.4173 0.9371; 0.0003 0.4999 0.1883; 0.1670 0.7494 0.1880; 0.9990 0.6653 0.4384; 0.1616 0.9127 0.4360; 0.0000 0.4996 0.6893; 0.1656 0.7504 0.6889; 0.9995 0.6666 0.9391; 0.1658 0.9161 0.9397; 0.3339 0.9989 0.1876; 0.5012 0.2510 0.1890; 0.3330 0.1725 0.4349; 0.4949 0.4211 0.4399; 0.3328 0.9989 0.6959; 0.4997 0.2449 0.6866; 0.3337 0.1672 0.9398; 0.5003 0.4174 0.9453; 0.3323 0.5003 0.1886; 0.5049 0.7461 0.1898; 0.3332 0.6617 0.4395; 0.5052 0.9129 0.4358; 0.3276 0.5032 0.6799; 0.5008 0.7494 0.6875; 0.3335 0.6663 0.9374; 0.5008 0.9154 0.9398; 0.6669 0.0003 0.1876; 0.8327 0.2509 0.1878; 0.6663 0.1675 0.4380; 0.8336 0.4157 0.4377; 0.6672 0.9989 0.6888; 0.8332 0.2500 0.6888; 0.6666 0.1664 0.9382; 0.8331 0.4169 0.9392; 0.6671 0.5057 0.1917; 0.8281 0.7475 0.1903; 0.6676 0.6661 0.4319; 0.8333 0.9178 0.4386; 0.6724 0.5037 0.6854; 0.8338 0.7509 0.6874; 0.6673 0.6666 0.9380; 0.8335 0.9163 0.9387"}}, "run_times": ["one phase's search with PET-MAD, and its r²SCAN+rVV10 relaxations in our DFT code, 2 runs (96 atoms): 103 to 227 s each on 8 vCPUs (Intel Xeon).", "r²SCAN+rVV10 relaxations and responses to fields and strains, for 1 phase, in our DFT code (96 atoms): 8,083 s on 16 vCPUs (Intel Xeon).", "the phases relaxed again in r²SCAN, in our DFT code, with steps from PET-MAD (96 atoms): 60 s on 8 vCPUs (AMD EPYC).", "r²SCAN relaxations and responses to fields and strains, for 1 phase, in our DFT code (96 atoms): 6,170 s on 16 vCPUs (Intel Xeon).", "the phases relaxed again in PBEsol, in our DFT code, with steps from PET-MAD (96 atoms): 93 s on 8 vCPUs (Intel Xeon).", "PBEsol relaxations and responses to fields and strains, for 1 phase, in our DFT code (96 atoms): 4,721 s on 16 vCPUs (Intel Xeon).", "the phases relaxed again in LDA, in our DFT code, with steps from PET-MAD (96 atoms): 41 s on 8 vCPUs (Intel Xeon).", "LDA relaxations and responses to fields and strains, for 1 phase, in our DFT code (96 atoms): 3,807 s on 16 vCPUs (Intel Xeon).", "HSE06 relaxations and responses to fields and strains, for 1 phase, in our DFT code (96 atoms): 10,414 s on 16 vCPUs (Intel Xeon)."]}